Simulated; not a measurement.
{"formula": "TiSnS2", "space_group": "R-3m", "property": "plasma frequency and Fermi velocity", "method": {"name": "r²SCAN", "program": "The DFT code and BoltzTraP2 26.3.1", "known_error": "In our tests on 28 metals, its plasma frequencies missed the measured ones by 13% in the median and were mostly too high, most of all in the magnets Fe and FeSn, at 1.7 and 2.6 times the measured."}, "notes": ["BoltzTraP2 interpolated the bands from 256 irreducible k-points. The sums over the Fermi surface are at 300 K, without spin–orbit coupling. The plasma frequency is Drude's, unscreened. All electrons are taken to have one mean free path λ, which isn't calculated. Correlations that make electrons heavier are left out."], "structure": {"cell": {"a": 3.397, "c": 25.475}, "sites": [["Ti", "3a", 0, 0, 0], ["Sn", "3b", 0, 0, 0.5], ["S", "6c", 0, 0, 0.3897]], "relaxed_in": "r²SCAN", "starting_structure": "a calculated one from the Alexandria database"}, "values": {"plasma_frequency_eV": 5.14, "rms_fermi_velocity_1e5_m_per_s": 6.11, "resistivity_times_mean_free_path_1e-16_ohm_m2": 12.7, "lowest_plasma_frequency_eV": 3.55, "highest_plasma_frequency_eV": 5.78, "resistivity_times_mean_free_path_along_best_axis_1e-16_ohm_m2": 10.7, "resistivity_times_mean_free_path_along_worst_axis_1e-16_ohm_m2": 20.4}, "ground_state": {"method": "r²SCAN", "program": "dft", "energy_above_hull_meV_per_atom": 35, "magnetic_order": "none"}, "notes_on_the_results": {"notes": ["The plasma frequency is 5.78 eV in the ab plane and 3.55 along c, with a root mean square of 5.14. On their own k-mesh, these sums have 0.58 states per eV and atom at the Fermi level.", "The resistivity times λ is 10.7 × 10⁻¹⁶ Ω m² in the ab plane and 20.4 along c, with a harmonic mean of 12.7."]}, "run_times": {"this_property": ["r²SCAN single point with band energies, 3 runs (4 atoms, 675 k-points): from 9 s (bands at 111 k-points) to 16 s (bands at 320 k-points) on 4 vCPUs (AMD EPYC), summing to 36 s.", "BoltzTraP2, band interpolation and Boltzmann transport, 2 runs (4 atoms, 3 bands): 8 s (111 irreducible k-points) and 9 s (256 irreducible k-points) on 4 vCPUs (Intel Xeon).", "Together these used 3.5 vCPU-minutes."]}}